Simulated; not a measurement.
{"formula": "ThRh3", "space_group": "Pm-3m", "property": "electric field gradients and quadrupole couplings", "method": {"name": "r²SCAN", "program": "dft", "known_error": "In our tests on 74 crystals, 83 quadrupole couplings of various elements lay typically 10% from the measured ones, and within 25% four times in five, though small ones can be far off."}, "notes": ["The gradients are for atoms at rest. Vzz is the tensor's principal value of largest size.", "Spin–orbit coupling is left out, which can move the gradients at and beside Th. In our tests it moved some heavy elements' by next to nothing, and Bi's in Bi₂Se₃ by over half."], "caution": "The crystal's structure or ground state is in some doubt; see the notes after the results.", "structure": {"cell": {"a": 4.103}, "sites": [["Th", "1a", 0, 0, 0], ["Rh", "3c", 0, 0.5, 0.5]], "relaxed_in": "r²SCAN", "starting_structure": "a measured one from the Crystallography Open Database"}, "values": {"sites": {"Th": {"Vzz_1e21_V_per_m2": 0.0}, "Rh": {"Vzz_1e21_V_per_m2": -8.48, "asymmetry": 0.0, "Vzz_axis": "along ⟨100⟩"}}}, "ground_state": {"method": "r²SCAN", "program": "dft", "energy_above_hull_meV_per_atom": 0, "magnetic_order": "none"}, "notes_on_the_results": {"notes": ["Among the atoms of Rh, Vzz lies along 3 different directions.", "By Löwdin's projections, Rh's d orbitals hold 8.28 electrons, and dxy + dx²−y² − (dxz + dyz)/2 − dz² is +0.07, with z along the axis of Vzz. These counts move charge from anions to cations, so they compare only between sites with like neighbours, and to about 0.03 electron. A positive imbalance makes Vzz more positive, but uneven p orbitals, which aren't counted, often outweigh it.", "The remaining notes are on the crystal's structure and ground state.", "Learned potentials relaxed some other structures of this formula and put them higher, and DFT didn't calculate them, so one may still be lower."]}, "run_times": {"this_property": ["r²SCAN single point with electric field gradients, 2 runs (4 atoms): 10 s (5,488 k-points) and 17 s (13,718 k-points) on 4 vCPUs (AMD EPYC).", "r²SCAN single point (4 atoms, 3,456 k-points): 8 s on 4 vCPUs (AMD EPYC).", "Together these used 2.3 vCPU-minutes."]}}